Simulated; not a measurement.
{"property": "adsorption energy", "adsorbate": "AlMe3", "adsorbate_name": "trimethylaluminium", "adsorbate_formula": "C3H9Al", "surface": "bare amorphous InGaZnO₄", "series": ["Adsorption of the methylaluminium chlorides on bare amorphous InGaZnO₄, changing the number of Cl", "Adsorption of compounds of Al on bare amorphous InGaZnO₄, changing the ligands"], "definition": "The energy of the slab with one adsorbate, less those of the relaxed clean slab and the free adsorbate, so that a negative one means binding. It has no zero-point, thermal or spin–orbit term.", "method": "Plane-wave PAW DFT, with a dipole correction and Gaussian smearing of 0.01 eV, extrapolated to none. r²SCAN+rVV10 relaxed the slabs at a cutoff of 570 eV with the Γ point. rev-vdW-DF2, RPBE-D3, HSE06-D3 and ωB97M-V are self-consistent single points on those structures, at 510 eV (570 for ωB97M-V). D3 is the dftd3 library's, with zero damping for RPBE and Becke–Johnson damping for HSE06. The free adsorbate is in a box, at Γ, relaxed from a conformer that the learned potential OrbMol chose. The DFT code's cutoffs are the middle of a smooth edge, and its single points have its search for lower electronic states. The slab's runs have no spin, and that with the adsorbate was tested for a magnetic state.", "slab": "The slab was cut from a glass that the learned potential PET-MAD-S 1.6 quenched from the melt, and that r²SCAN+rVV10 relaxed to zero stress. Its lower part is held, and carries three split water molecules. That potential placed the water, and annealed the slab, and r²SCAN+rVV10 then chose among several forms. Its cell has 51 O, 12 Zn, 12 In, 12 Ga and 6 H, and one adsorbate on one side, which is 0.86 per nm².", "search": "The learned potential PET-MAD with D3 and another learned potential proposed poses from 240 starts and 48 further moves. DFT took a few steps in 12 trials, and went on to relax 7. The search was for the whole molecule, and didn't look for its reactions, whose products may lie much lower. Starts were put in contact, so a barrier may lie between the gas and a structure here.", "known_errors": "Against 25 measured energies of small molecules on bare MgO, TiO₂ and ZnO, r²SCAN+rVV10 passed our check. It missed them by 0.12 eV on average (20% of their mean), always binding too strongly, and changes between like cases by 0.08 eV (23%). The other methods' errors in the energies were 9% in rev-vdW-DF2, 17% in RPBE-D3, 24% in HSE06-D3 and 19% in ωB97M-V. None of those adsorbates had Al, so this case counts as unchecked. In 76 adsorptions of molecules on silicon and, less often, its oxide and nitride, mostly weak ones, the mean differences from our values corrected to CCSD(T) were 8% (0.05 eV) for r²SCAN+rVV10, 10% for rev-vdW-DF2, 12% for ωB97M-V, 15% for RPBE-D3 and 17% for HSE06-D3. In 70 random cases, two searches that were at least as thorough as this one differed by over 0.05 eV in five (by up to 1.2 eV, or about 50%), and in a sixth only one of them found a minimum with the molecule whole. So a lower structure is missed in a few per cent or more. In 25 cases, 1.3 to 2 times the area moved the energy by 0.02 eV on average (1%), and 0.19 at most. In 27 cases on nine crystalline faces, a slab half as thick again moved it by 0.01 eV on average (1%) and 0.08 at most, but on rutile TiO₂(110) the thickness moved it by up to 0.3 eV (12%). ", "notes": ["This is one patch of 1.2 nm² of one glass, whose sites differ from each other and from other patches'.", "The energies count from a single molecule, but its vapour can be largely dimers or larger clusters, from which it would bind less strongly."], "adsorption_energy_eV": {"r²SCAN+rVV10": -2.5, "rev-vdW-DF2": -2.03, "RPBE-D3": -1.92, "HSE06-D3": -2.44, "ωB97M-V": -2.43}, "agreement": "The 5 functionals agree on the sign. They span 0.58 eV, or 23% of r²SCAN+rVV10's value.", "the_same_from_half_of_Al2Me6_eV": {"r²SCAN+rVV10": -1.94, "rev-vdW-DF2": -1.59, "RPBE-D3": -1.51, "HSE06-D3": -1.92, "ωB97M-V": -1.95}, "lower_product_from_another_start": {"about": "So in r²SCAN+rVV10 the whole adsorbate is at best metastable. The barrier to this wasn't calculated and may be high, and other products may lie lower.", "binding": "It is split into C2H6Al (bonded to the surface's O and Zn) and CH3 (bonded to the surface's In). Within the adsorbate 1 Al–C bond opened. Within the slab 1 In–O bond opened.", "energy_from_the_same_zero_eV": {"r²SCAN+rVV10": -3.76, "rev-vdW-DF2": -3.37, "RPBE-D3": -3.32, "HSE06-D3": -3.71, "ωB97M-V": -3.83}}, "log10_of_the_desorption_rate_per_s": {"about": "Only an estimate, which takes the binding energy for the barrier. Its prefactor of 1e16 per second is assumed, and could be off by two or three powers of ten. Each 0.1 eV of error in the energy is about another, and r²SCAN+rVV10 mostly binds too strongly, so the true rate is probably higher, and may lie outside the range. A reaction may come first.", "150 °C": {"r²SCAN+rVV10": -14, "range_over_the_functionals": [-14, -7]}, "300 °C": {"r²SCAN+rVV10": -6, "range_over_the_functionals": [-6, -1]}}, "in_r²SCAN+rVV10": {"geometry": {"about": "A bond here is a distance within 0.4 Å of the sum of two covalent radii, or 0.3 Å with H.", "binding": "Its Al is bonded to 1 O of the surface; 1 of its C is bonded to 1 In of the surface.", "bonds_to_the_surface": {"adsorbate Al (which had bonds to 3 C) to surface O (which had bonds to 1 Ga and 1 In)": {"ang": [1.8], "bond_index_ICOBI": [0.55]}, "adsorbate C (which had bonds to 1 Al and 3 H) to surface In (which had bonds to 4 O)": {"ang": [2.44], "bond_index_ICOBI": [0.3]}}, "height_of_its_lowest_C_over_the_outermost_O_ang": 0.6, "its_most_changed_bonds_free_and_adsorbed_ang": {"Al–C": [[1.953, 2.107], [1.953, 2.035], [1.953, 1.948]], "C–H": [[1.092, 1.103], [1.092, 1.102], [1.095, 1.09], [1.095, 1.098]]}, "angles_free_and_adsorbed_deg": {"at its bonded Al": [[120.0, 120.0, 120.0], [99.5, 112.1, 116.4]]}, "largest_move_in_the_slab_but_for_H_ang": {"Zn": 0.31}, "shortest_distance_to_its_periodic_images_ang": 6.06}, "parts_of_the_energy_eV": {"straining_the_slab": 0.59, "straining_the_adsorbate": 1.26, "between_its_periodic_images_without_the_slab": 0.0, "joining_the_two_in_those_shapes": -4.35}, "rVV10's_term_within_the_whole_eV": -0.35, "bader_charges_e": {"net_on_the_adsorbate's_atoms": 0.28, "at_its_closest_bonds_before_and_after": {"adsorbate Al (which had bonds to 3 C)": [2.35, 2.44], "surface O (which had bonds to 1 Ga and 1 In)": [-1.18, -1.45], "adsorbate C (which had bonds to 1 Al and 3 H)": [-0.75, -0.73], "surface In (which had bonds to 4 O)": [1.84, 1.85]}}, "dipole_of_the_free_adsorbate_debye": 0.0, "shift_of_the_vacuum_level_on_adsorption_eV": -0.39, "other_relaxed_structures": [{"binding": "Its Al is bonded to 1 O of the surface; 1 of its C is bonded to 1 Zn of the surface.", "closest_bonds": ["adsorbate Al (which had bonds to 3 C) to surface O (which had bonds to 2 Ga), 1.83 Å", "adsorbate C (which had bonds to 1 Al and 3 H) to surface Zn (which had bonds to 3 O), 2.06 Å"], "energy_from_the_same_zero_eV": -2.42}], "structure": {"about": "In Å, from the slab's nearest atom, with z along the outward normal.", "cell_ang": [[10.829, 0.0, 0.0], [0.318, 10.751, 0.0], [0.0, 0.0, 32.0]], "adsorbate": ["Al -0.13 -1.32 1.22", "C -1.23 -2.91 0.60", "H -2.23 -2.53 0.37", "H -1.28 -3.74 1.30", "H -0.60 -3.18 -0.27", "C 1.80 -2.15 1.09", "H 2.69 -1.61 1.41", "H 2.13 -2.99 0.47", "H 1.46 -2.67 2.00", "C -0.52 -0.64 3.01", "H -1.48 -0.14 3.04", "H -0.55 -1.44 3.76", "H 0.23 0.08 3.34"], "nearest_atoms_of_the_slab": ["O 0.00 0.00 0.00", "Zn -2.11 -3.57 -1.55", "In 1.69 -0.84 -0.97", "O -1.83 -1.74 -2.01", "O 0.99 -2.25 -2.28", "O -0.83 -4.89 -2.39", "O 3.55 -0.19 -0.87", "Zn 1.19 -4.10 -2.30", "O -3.98 -3.84 -2.01", "O 1.85 -5.75 -1.61", "Zn 0.15 -6.44 -1.47", "Ga -0.44 1.26 -1.23", "Ga -2.93 -0.31 -2.34", "In -0.53 -1.67 -3.68"]}}, "orbital_levels_from_the_vacuum_eV": {"about": "A thin slab's edges differ from a thick crystal's, and may be those of either face. An empty level within 1.2 eV of the vacuum is left out.", "r²SCAN+rVV10": {"clean_slab_over_the_whole_zone": {"highest_filled": -7.22, "lowest_empty": -5.28}, "free_adsorbate": {"highest_filled": -6.51}, "with_the_adsorbate_on_the_mesh": {"highest_filled": -6.7, "lowest_empty": -4.88, "shares_of_those_on_the_adsorbate": [0.87, 0.02]}}, "HSE06": {"clean_slab_over_the_whole_zone": {"highest_filled": -8.01, "lowest_empty": -4.99}, "free_adsorbate": {"highest_filled": -7.15}, "with_the_adsorbate_on_the_mesh": {"highest_filled": -7.29, "lowest_empty": -4.62, "shares_of_those_on_the_adsorbate": [0.89, 0.01]}}}, "runs_below": "They are those on the slab with its adsorbate, and any that ran out of memory. The references' had like inputs, and are left out with their warnings. The first steps were stopped after six on purpose, which the DFT code can call a failure.", "run_times": ["relaxations with a learned potential, and not DFT (106 atoms): 44 s on one shared H100.", "search for poses with the learned potential PET-MAD-S 1.6.0 and D3 (106 atoms): 1,322 s on 16 vCPUs (AMD EPYC).", "r²SCAN+rVV10 first steps from several poses in the DFT code, 4 runs (106 atoms): 196 to 408 s each on 8 vCPUs (AMD EPYC).", "r²SCAN+rVV10 relaxation, 7 runs (106 atoms): 83 to 317 s each on 8 vCPUs (AMD EPYC).", "r²SCAN+rVV10 single point, 3 runs (106 atoms): 161 to 281 s each on 8 vCPUs (AMD EPYC).", "rev-vdW-DF2 and RPBE single points, 2 runs (106 atoms): 57 to 66 s each on 8 vCPUs (AMD EPYC).", "HSE06 single point, 2 runs (106 atoms): 15 to 18 s each on one H200.", "ωB97M-V single point, 2 runs (106 atoms): 19 to 23 s each on one H200.", "run in the DFT code that needed more memory: 50 s on 8 vCPUs (AMD EPYC)."]}